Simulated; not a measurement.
{"formula": "CsKFe2I8", "space_group": "C2/m", "property": "magnetic ground state among collinear orders", "method": {"name": "r²SCAN+U+rVV10 (U = 2.5 eV on Fe)", "program": "dft", "known_error": "On oxides and halides with a U in our tests, it told rightly whether a magnet has a net moment or is an antiferromagnet in 158 of 184, missed measured ordered moments by 0.3 μB on average, and gave an order to 10 of 11 that really have none. Its competing phases and elements may have used any of our builds. Put on one zero, their energies agreed within 0.13 meV per atom in nine of ten, but about one magnetic run in fifty ended in another state."}, "notes": ["The moments are spins alone, and a site's is that within a sphere whose radius is about 0.4 of its atom's shortest bond.", "A label such as I2 counts that element's sites, in the structure's order.", "The values with spin–orbit coupling rest on a further run, with no atom moved and the spins started along c. All the others leave it out.", "In our tests on five chlorides and bromides, the gap in r²SCAN with a U was up to 1.5 eV too narrow.", "With spin–orbit coupling a gap in r²SCAN+U+rVV10 is usually too narrow, so it needn't be nearer the real one than the gap without."], "caution": "Some of these results are doubtful; see the notes after them.", "values": {"magnetic_order": "antiferromagnetic", "kind_of_order_is_decided_in_this_method": true, "net_moment_μB_per_formula_unit": 0.0, "site_moments_μB": {"Fe": [3.83, -3.83], "I2": [0.11, -0.11], "I3": [0.12, -0.12], "I1": [0.12, -0.12]}, "with_spin_orbit": {"sizes_of_spin_moments_μB": {"Fe": 3.81}}, "without_it_on_the_same_k_points": {"sizes_of_spin_moments_μB": {"Fe": 3.83}}, "list_of_orders": [{"order": "the ground state's order (spins opposed in none of the Fe–Fe pairs at 6.06 Å, none at 6.11 Å and all at 6.25 Å)", "energy_meV_per_magnetic_atom": -17.6}, {"order": "spins opposed in none of the Fe–Fe pairs at 6.06 Å, all at 6.11 Å and none at 6.25 Å", "energy_meV_per_magnetic_atom": -16.9}, {"order": "spins opposed in all of the Fe–Fe pairs at 6.06 Å, none at 6.11 Å and all at 6.25 Å", "energy_meV_per_magnetic_atom": -14.8}, {"order": "spins opposed in all of the Fe–Fe pairs at 6.06 Å, all at 6.11 Å and none at 6.25 Å", "energy_meV_per_magnetic_atom": -14.4}, {"order": "parallel spins", "energy_meV_per_magnetic_atom": 0}]}, "structure": {"cell": {"a": 14.194, "b": 8.008, "c": 11.803, "beta": 126.03}, "sites": [["Cs", "2a", 0, 0, 0], ["K", "2d", 0, 0.5, 0.5], ["Fe", "4i", 0.2282, 0, 0.7902], ["I", "4i", 0.0125, 0, 0.6875], ["I", "4i", 0.3645, 0, 0.0576], ["I", "8j", 0.2378, 0.2483, 0.3169]], "relaxed_in": "r²SCAN+U+rVV10 (U = 2.5 eV on Fe)", "starting_structure": "a calculated one from the Alexandria database"}, "ground_state": {"method": "r²SCAN+U+rVV10", "program": "dft", "energy_above_hull_meV_per_atom": 72}, "notes_on_the_results": {"notes": ["By their coarse meshes of k-points, the list's energies can be several meV off.", "The crystal's relaxation began in space group P-3m1 with 12 atoms in the primitive cell, and didn't keep that symmetry.", "Spins are parallel out to 6.11 Å, and opposed in all of the Fe–Fe pairs at 6.25 Å and in none at 8.01 Å. With its spins parallel, the net moment is 10.00 μB per formula unit, which counts the spin outside the spheres too.", "This is the lowest state found from 22 collinear starts. The list's distances and energies, per Fe, are from rougher runs with fewer k-points, on one structure close to the final one. With the two compared states relaxed and with the full k-points, this state lies 16.1 meV per Fe below parallel spins. The list leaves out further states.", "Parallel spins end 285 meV per Fe lower from a later start than from their first one, which may come from another structure, other moments or another filling of the orbitals.", "The ground state's band edges weren't searched for again with spin–orbit coupling, so its gap with that may be too wide."]}}